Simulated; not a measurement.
{"formula": "Zr2Pd", "space_group": "I4/mmm", "property": "surface energy and work function", "of": {"face": "(1 0 1)", "termination": "half a plane of Pd, with Zr at 1.09 Å beneath it as cut"}, "method": {"name": "r²SCAN on a slab", "program": "our DFT code", "known_error": "In our r²SCAN tests, work functions were 0.2 eV too low on average and up to 0.7 (37 faces of 16 crystals), and five elements' mean surface energies within 21% of measurement; compounds' are untested."}, "notes": ["The surface stress is rough: in our test on one face of a metal, it went from 0.8 to 1.9 N/m with the mesh and the thickness.", "The cut leaves half of one plane on each side, and a face that ends in a whole plane can have very different values.", "The slab is bare and stoichiometric. A learned potential (PET-OMat) chose its cut and starting positions, from which r²SCAN relaxed it. A reconstruction may have been missed, and no other thickness was tried."], "caution": "The crystal's structure or ground state is in some doubt; see the notes after the results.", "structure": {"cell": {"a": 3.333, "c": 10.812}, "sites": [["Zr", "4e", 0, 0, 0.3436], ["Pd", "2a", 0, 0, 0]], "relaxed_in": "r²SCAN", "starting_structure": "a measured one from the Crystallography Open Database", "slab": {"atoms": 30, "thickness_A": 15.9, "surface_cell": {"a": 5.9, "b": 6.67, "gamma": 73.6}}}, "values": {"surface_energy_J_per_m2": 1.95, "work_function_eV": 3.87, "tensile_surface_stress_averaged_over_directions_N_per_m": 1.4, "outer_atoms_move_out_from_slab_middle_A": {"Pd": -0.29}}, "ground_state": {"method": "r²SCAN", "program": "our DFT code", "energy_above_hull_meV_per_atom": 0, "magnetic_order": "none"}, "notes_on_the_results": {"notes": ["The cut breaks 21.2 Zr–Pd (2.90 Å), 21.2 Zr–Zr (3.11 to 3.33 Å) and 10.6 Pd–Pd (3.33 Å) bonds per nm², for the two new faces together.", "Another cut of this face gives 1.98 J/m², as the mean of its two sides.", "The remaining notes are on the crystal's structure and ground state.", "Only estimates put some other structures of this formula higher, so one may still be lower. They rest partly on a stored DFT result in VASP's r²SCAN, shifted by a fit to the scale of our DFT code's r²SCAN, and partly on a structure that a learned potential relaxed, and DFT didn't."]}, "run_times": {"this_property": ["The learned potential PET-OMat, first guess at the structure, which DFT may not use (3 atoms): 8 s on 4 vCPUs (AMD EPYC).", "The learned potential PET-OMat, screening and relaxations of candidate slabs, 3 runs (at most 112 atoms): from 29 s (1 face) to 2.0 min (13 faces) on 16 vCPUs (AMD EPYC), summing to 3.0 min.", "Our DFT code, r²SCAN relaxation in a fixed cell, 4 runs (cell with vacuum): from 27 s (18 atoms, 64 k-points, 4 steps) to 1.9 min (15 atoms, 121 k-points, 8 steps) on 16 vCPUs, summing to 4.2 min.", "Our DFT code, r²SCAN relaxation in a fixed cell (9 atoms, 121 k-points, cell with vacuum, 4 steps): 27 s on 4 vCPUs (AMD EPYC).", "Our DFT code, r²SCAN single point, 6 runs: from 10 s (6 atoms, 12×12×12 k-mesh) to 68 s (15 atoms, 170 k-points, cell with vacuum) on 16 vCPUs (AMD EPYC), summing to 3.7 min.", "Our DFT code, r²SCAN single point, 4 runs: from 24 s (9 atoms, 289 k-points, cell with vacuum) to 47 s (3 atoms, 3,672 k-points) on 4 vCPUs (AMD EPYC), summing to 2.4 min.", "Together these used 3.1 vCPU-hours.", "These runs were for 5 cuts of its faces together."]}}